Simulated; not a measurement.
{"formula": "TiC", "space_group": "Fm-3m", "property": "electron–phonon coupling and superconductivity", "method": {"name": "Harmonic phonons and their coupling to the electrons by linear response in r²SCAN, without spin–orbit coupling, and then the isotropic Eliashberg equations, with an assumed μ* of 0.13, the conventional value (arXiv:cond-mat/9604124), which we take at the phonons' root mean square energy", "program": "dft", "known_error": "In our tests on 39 superconductors it gave 0.3 to 5.5 times the measured transition temperature, and typically 1.3 times, on 20 its λ was typically 1.5 times the value inferred from experiment, and a few metals that hardly superconduct, or don't, got transitions of up to 12 K."}, "notes": ["The mesh of phonons stands for a supercell 15 Å wide. The electrons' smearing of 0.4 eV, with which the phonons were calculated, can hide a weak charge-density wave.", "A transition temperature of zero means that none was found down to 0.1 K."], "caution": "Some of these results are doubtful; see the notes after them.", "values": {"electron_phonon_coupling_lambda": 0.21, "lambda_by_the_element_that_moves": {"Ti": 0.08, "C": 0.12}, "three_lowest_branches_share_of_lambda_percent": 39, "most_strongly_coupled_share_of_the_zone_that_gives_half_of_lambda_percent": 9, "superconducting_temperature_K": 0.0, "superconducting_temperature_at_other_mu_star_K": {"0.10": 0, "0.16": 0}, "superconducting_temperature_anisotropic_K": 0.0, "sommerfeld_coefficient_with_phonon_enhancement_mJ_per_K2_per_mol_of_formula_units": 0.71, "states_of_both_spins_at_fermi_level_per_eV_per_atom": 0.12, "plasma_energy_eV": 3.8, "root_mean_square_fermi_speed_1e6_m_per_s": 0.67, "coupling_weighted_logarithmic_mean_phonon_energy_meV": 50, "coupling_weighted_root_mean_square_phonon_energy_meV": 58, "lambda_times_mean_square_phonon_energy_meV2": 690, "phonon_energy_below_which_half_of_lambda_lies_meV": 64, "highest_phonon_energy_meV": 92}, "measured": ["Measured: Sommerfeld coefficient 0.255 mJ/(K²·mol of atoms) (B1 (NaCl type)).", "Measured: superconducting temperature 1.1 K (rock salt).", "Measured: superconducting temperature 1.15 K."], "structure": {"cell": {"a": 4.328}, "sites": [["Ti", "4a", 0, 0, 0], ["C", "4b", 0.5, 0.5, 0.5]], "relaxed_in": "r²SCAN", "starting_structure": "a measured one from the Crystallography Open Database"}, "ground_state": {"method": "r²SCAN", "program": "dft", "energy_above_hull_meV_per_atom": 0, "magnetic_order": "none"}, "notes_on_the_results": {"notes": ["With an eighth of the points on the mesh for the Fermi surface, λ comes out 3% lower. The full mesh's density of states is within 3% of the converged one. The phonons' own mesh wasn't refined. The phonons were calculated directly at none of the wavevectors that would double the primitive cell, so an instability there could be missed."]}, "run_times": {"this_property": ["r²SCAN single point (2 atoms, 432 k-points): 2 s on 4 vCPUs (Intel Xeon).", "r²SCAN relaxation, 2 runs (2 atoms): 7 s (16×16×16 k-mesh, 3 steps) and 13 s (22×22×22 k-mesh, 2 steps) on 4 vCPUs (Intel Xeon).", "r²SCAN DFPT electron–phonon coupling with its ground state, Boltzmann resistivity and Eliashberg equations (2 atoms, 15×15×15 k-mesh, 5×5×5 q-mesh, 38×38×38 fine k- and q-mesh): 8.8 min on 16 vCPUs (AMD EPYC).", "Together these used 2.4 vCPU-hours."]}}